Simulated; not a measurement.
{"formula": "GeS", "space_group": "Pnma", "property": "core-level shift in X-ray photoemission", "of": {"line": "S 2p", "reference": "2H-TaS₂, in space group 194"}, "method": {"name": "r²SCAN without spin–orbit coupling, with a core electron taken out of one atom in a supercell of 48 atoms, and the valence electrons relaxed (ΔSCF). Our own script subtracts the reference crystal's result", "program": "VASP 6.6.1, with our DFT code and pydefect 0.10.1 for a charged supercell's images", "known_error": "In our tests on 31 lines of mostly covalent crystals with a gap and no oxygen or halogen, it missed the measured shifts by 0.3 eV on average, usually too high, and by about 0.9 in diamond, AlN and ZnS, while in ionic oxides most shifts were about 1 eV too high."}, "notes": ["The hole leaves the supercell charged. The screening part includes a correction of +0.19 eV for its periodic images, with the electrons' permittivity of 10.2 to 11.0 that our DFT code gives in r²SCAN.", "Counted from the valence band's top, as the known error's measurements of such crystals are too, a shift tells as much of that top as of the atom's charge. Counted from the Fermi level, as most spectra are, the line would lie higher by up to that top's real distance from the conduction band. The top is r²SCAN's, whose error differs between kinds of state, so a small shift between two crystals with unlike tops may be the functional's.", "A positive shift is a higher binding energy than the reference's. The initial-state part is from the level's depth in the ground state, and the screening part is positive where the hole is screened less well than in the reference. Satellites, vibrations and surfaces are left out.", "The level's depth is from the crystal's own cell, and the screening part from two runs of the supercell with the same settings, with the hole and without. There the hole's atom is a species of its own, and the others may have softer PAW files.", "The reference was calculated at its measured structure.", "The remaining notes are on the crystal's structure and ground state.", "The gap in r²SCAN+rVV10 is typically 20 to 30% too narrow, by our tests."], "values": {"binding_energy_from_the_valence_band_top_eV": 161.47, "binding_energy_shift_eV": 0.66, "initial_state_part_eV": 0.54, "screening_part_eV": 0.12, "counted_from": "the valence band's top", "reference_counted_from": "the Fermi level"}, "structure": {"cell": {"a": 10.573, "b": 3.605, "c": 4.424}, "sites": [["Ge", "4c", 0.1244, 0.25, 0.1302], ["S", "4c", 0.3476, 0.25, 0.9902]], "relaxed_in": "r²SCAN+rVV10", "starting_structure": "a measured one from the Crystallography Open Database"}, "ground_state": {"method": "r²SCAN+rVV10", "program": "our DFT code", "energy_above_hull_meV_per_atom": 20, "magnetic_order": "none"}, "repeats": [{"of": "a core-hole calculation", "report": ["Binding energies of S 2p3/2 by our DFT code in r²SCAN, with a hole in the same supercell and on the same scale: S 161.48 eV. Their zero is corrected by VASP's finer mesh of k-points, so this doesn't check where that lies. Less VASP's initial-state estimate, they leave a mean screening shift of +0.13 eV. Whether the crystal is treated as a metal is taken from VASP.", "The second screening shift is our DFT code's whole shift less VASP's initial-state estimate, so it includes any difference between the codes' ground-state levels."], "run_times": {"this_calculation": ["Our DFT code, r²SCAN ΔSCF core-level binding energy from a ground state and a core-hole run, 2 runs: 38 s (48 atoms, 8 k-points) and 77 s (54 atoms, 48 k-points) on 16 vCPUs (AMD EPYC)."]}}], "run_times": {"this_property": ["Our DFT code, r²SCAN DFPT permittivity and Born charges with their ground state (8 atoms, 120 k-points, 576-point k-mesh for the density and further k-points of its own for the field's response): 35 s on 16 vCPUs (AMD EPYC).", "pydefect, image-charge correction: 2 s on 4 vCPUs (AMD EPYC).", "Its runs, timed or not, include those on its reference."]}}